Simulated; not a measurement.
{"formula": "Sr5Ca3Mn7TiO24", "space_group": "Cm", "property": "orbital make-up of the electronic states", "method": {"name": "r²SCAN+U (U = 1.7 eV on Mn and 1.4 eV on Ti), with Löwdin's projections of the states", "program": "our DFT code", "known_error": "In our tests on eleven compounds of Cr to Ni, VASP's U, which acts on other orbitals than our DFT code's, gave the d states 1 to 9 points more of the valence edge, in one made the lowest empty state another band's, and moved the d states' centre up by up to 0.4 eV and the anion's p down by up to 0.6 in the five where those were compared, while another choice of orbitals often changes a share by 10 to 60% of itself."}, "notes": ["Our DFT code projects the states on free atoms' orbitals, made orthogonal by Löwdin's method, and our own script averages over energy, so counts and shares are approximate.", "A shell's centre is the mean energy of the middle 80% of its filled states, over all its element's atoms, and its marks are the means around their 10% and 90% points. Its count includes its share of the bonds, so a formally empty shell has one too.", "What a shell has below the lowest energy that is counted, as in the 2s bands of N, O and F, is left out, so its count can be short.", "Energies are from the valence-band top, and states are counted down to −12 eV. A shell may have gaps between its marks, so its centre is a mean and needn't be a level. Weight in a distant band can pull a mark far out, and the centre too.", "The U lowers the filled states of the shell that it acts on and raises the empty ones, so these figures depend on its size.", "The shares of the highest filled and the lowest empty state are means over any states that are degenerate with them. Those within 0.3 eV can differ, since a flatter band nearby can outweigh that state.", "The rest of the states lies in shells that aren't named, such as most elements' outer s, or in no orbital, as between the atoms. Most metals' empty p shells aren't projected on, so their neighbours' counts and shares take in part of that weight.", "The empty d shells of Sr and Ca are projected on for the shares, and not for the counts.", "The d shells of Sr and Ca are wide enough to take in part of the neighbours' states, so their weight in the filled states can be too high.", "The remaining notes are on the crystal's structure and ground state.", "In our tests on oxides, the gap in r²SCAN with a U missed measured ones by 0.5 eV on average, and was about as often too wide as too narrow.", "r²SCAN+U can choose the wrong magnetic order, or give one to a crystal that really has none."], "caution": "The crystal's structure or ground state is in some doubt; see the notes after the results.", "values": {"filled_shells": {"Mn 3d": {"electrons_per_atom": 4.8, "centre_eV": -4.24, "lower_mark_eV": -5.5, "upper_mark_eV": -1.2}, "Ti 3d": {"electrons_per_atom": 2.0, "centre_eV": -3.5, "lower_mark_eV": -5.1, "upper_mark_eV": -1.6}, "O 2p": {"electrons_per_atom": 5.1, "centre_eV": -2.45, "lower_mark_eV": -5.2, "upper_mark_eV": -0.5}}, "shares_within_0.3_eV_of_the_valence_band_top_percent": {"O 2p": 96, "Sr 4d": 1, "Mn 3d": 1, "Ca 3d": 1, "the rest": 1}, "shares_within_0.3_eV_of_the_conduction_band_bottom_percent": {"Mn 3d": 77, "O 2p": 14, "the rest": 9}, "shares_of_the_highest_filled_state_percent": {"O 2p": 97, "Sr 4d": 1, "Ca 3d": 1, "the rest": 1}, "shares_of_the_lowest_empty_state_percent": {"Mn 3d": 82, "O 2p": 8, "the rest": 9}, "other_spins_edge_below_the_valence_band_top_eV": 0.05, "other_spins_edge_above_the_conduction_band_bottom_eV": 0.0, "top_and_bottom_have_opposite_spins": false}, "structure": {"cell": {"a": 10.765, "b": 10.693, "c": 7.544, "beta": 90.03}, "sites": [["Sr", "2a", 0, 0, 0], ["Sr", "2a", -0.0008, 0, 0.4981], ["Sr", "2a", 0.4967, 0, -0.0005], ["Sr", "4b", 0.2462, 0.2492, 0.0004], ["Ca", "2a", 0.4945, 0, 0.4972], ["Ca", "4b", 0.2486, 0.247, 0.4974], ["Mn", "2a", 0.2481, 0, 0.2522], ["Mn", "2a", 0.2481, 0, 0.7458], ["Mn", "2a", 0.7457, 0, 0.2513], ["Mn", "4b", 0.4978, 0.2489, 0.2521], ["Mn", "4b", 0.4976, 0.2491, 0.7458], ["Ti", "2a", 0.7454, 0, 0.7453], ["O", "2a", 0.2661, 0, 0.9993], ["O", "2a", 0.2283, 0, 0.4988], ["O", "2a", 0.7202, 0, 0.4945], ["O", "2a", 0.7673, 0, 0.0034], ["O", "4b", 0.1196, 0.3735, 0.7687], ["O", "4b", 0.1212, 0.3754, 0.2262], ["O", "4b", 0.123, 0.1252, 0.2333], ["O", "4b", 0.1232, 0.1251, 0.7654], ["O", "4b", 0.3693, 0.3714, 0.2797], ["O", "4b", 0.373, 0.1243, 0.2797], ["O", "4b", 0.373, 0.1243, 0.7179], ["O", "4b", 0.3721, 0.3705, 0.7218], ["O", "4b", 0.5267, 0.2448, 0.4986], ["O", "4b", 0.4772, 0.2516, 0.9996]], "relaxed_in": "r²SCAN+U (U = 1.7 eV on Mn and 1.4 eV on Ti)", "starting_structure": "a calculated one from the Materials Project"}, "ground_state": {"method": "r²SCAN+U", "program": "our DFT code", "energy_above_hull_meV_per_atom": 38, "magnetic_order": "ferrimagnetic", "kind_of_order_is_decided_in_this_method": false}, "notes_on_the_results": {"notes": ["The remaining notes are on the crystal's structure and ground state.", "The magnetic order is undecided, since the lowest states are too close to rank with confidence."]}, "run_times": {"this_property": ["Our DFT code, r²SCAN+U single point with density of states, 2 runs (40 atoms, 4×4×4 k-mesh, 8×8×8 k-mesh for the density of states, spin-polarised): 19 to 23 min each on 16 vCPUs (Intel Xeon).", "Of these, the runs added for the analysis of the shells (methods run: r²SCAN+U) used 5.1 vCPU-hours.", "Of these, the runs added for the analysis of the band edges (methods run: r²SCAN+U) used 6.1 vCPU-hours.", "A calculation may also rest on runs that weren't added for it."]}}